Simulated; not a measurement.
{"formula": "Zr3CuGa3", "space_group": "C2/m", "property": "plasma frequency and Fermi velocity", "method": {"name": "r²SCAN", "program": "The DFT code and BoltzTraP2 26.3.1", "known_error": "In our tests on 28 metals, its plasma frequencies missed the measured ones by 13% in the median and were mostly too high, most of all in the magnets Fe and FeSn, at 1.7 and 2.6 times the measured."}, "notes": ["BoltzTraP2 interpolated the bands from 1796 irreducible k-points. The sums over the Fermi surface are at 300 K, without spin–orbit coupling. The plasma frequency is Drude's, unscreened. All electrons are taken to have one mean free path λ, which isn't calculated. Correlations that make electrons heavier are left out.", "These are the figures of the magnetic order that is given, and can change much with that order."], "caution": "The crystal's structure or ground state is in some doubt; see the notes after the results.", "structure": {"cell": {"a": 10.107, "b": 4.01, "c": 13.218, "beta": 109.65}, "sites": [["Zr", "4i", 0.0258, 0, 0.3772], ["Zr", "4i", 0.1055, 0, 0.9215], ["Zr", "4i", 0.2407, 0, 0.2248], ["Cu", "4i", 0.2613, 0, 0.6068], ["Ga", "4i", 0.3659, 0, 0.4548], ["Ga", "4i", 0.3838, 0, 0.9255], ["Ga", "4i", 0.4731, 0, 0.7683]], "relaxed_in": "r²SCAN", "starting_structure": "a calculated one from the Alexandria database"}, "values": {"plasma_frequency_eV": 2.47, "rms_fermi_velocity_1e5_m_per_s": 2.9, "resistivity_times_mean_free_path_1e-16_ohm_m2": 25.9, "lowest_plasma_frequency_eV": 2.28, "highest_plasma_frequency_eV": 2.69, "resistivity_times_mean_free_path_along_best_axis_1e-16_ohm_m2": 21.9, "resistivity_times_mean_free_path_along_worst_axis_1e-16_ohm_m2": 29.4, "spin_polarisation_of_current_percent": 17}, "ground_state": {"method": "r²SCAN", "program": "dft", "energy_above_hull_meV_per_atom": 13, "magnetic_order": "ferromagnetic", "kind_of_order_is_decided_in_this_method": false}, "notes_on_the_results": {"notes": ["The plasma frequency is 2.69 eV at 6° from [10−1], 2.41 along b and 2.28 at 10° from [101], with a root mean square of 2.47.", "The resistivity times λ is 21.9 × 10⁻¹⁶ Ω m² along [10−1], 27.7 along b and 29.4 at 16° from [101], with a harmonic mean of 25.9.", "The mean plasma frequency is 1.89 eV for the majority spin and 1.59 eV for the minority spin, which add in squares. In these sums the two spins have 0.24 and 0.26 states per eV and atom, with root-mean-square velocities of 3.21 and 2.58 × 10⁵ m/s. With one relaxation time, the current's spin polarisation is 17%, in favour of the majority spin.", "The remaining notes are on the crystal's structure and ground state.", "The magnetic order is undecided, since the lowest states are too close to rank with confidence. DFT often gives a metal weak moments that the real one lacks, so this one's may not be real."]}, "run_times": {"this_property": ["r²SCAN single point with band energies, 9 runs (14 atoms, 441 k-points, spin-polarised): from 49 s (bands at 82 k-points) to 2.2 min (bands at 599 k-points) on 16 vCPUs, summing to 15 min.", "BoltzTraP2, band interpolation and Boltzmann transport, 4 runs (14 atoms): from 5 s (18 bands, 82 irreducible k-points) to 18 s (18 bands, 1,796 irreducible k-points) on 4 vCPUs (AMD EPYC), summing to 33 s.", "Together these used 4.1 vCPU-hours."]}}